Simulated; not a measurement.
{"formula": "KAmS2", "space_group": "R-3m", "property": "electric field gradients and quadrupole couplings", "method": {"name": "r²SCAN+rVV10", "program": "dft", "known_error": "In our tests on 74 crystals, none a known magnet or with a U, 83 quadrupole couplings lay typically 10% from the measured ones, but small ones can be far off, and in four salts with nearly degenerate d orbitals Fe's Mössbauer splittings were mostly 1.6 to 3 times too large."}, "notes": ["The gradients are for atoms at rest. Vzz is the tensor's principal value of largest size. A coupling is the size of eQVzz/h, for the isotope's tabulated quadrupole moment Q (Stone, IAEA, INDC(NDS)-0833, 2021).", "Spin–orbit coupling is left out, which can move the gradients at and beside Am. In our tests it moved some heavy elements' by next to nothing, and Bi's in Bi₂Se₃ by over half.", "The gradients are those of the magnetic state, whose order, uneven filling of the orbitals or slight distortion can give a site a gradient or an asymmetry that the structure's symmetry forbids. Where it makes a site's atoms differ, the largest is given. An NQR line leaves out the hyperfine field of that order, which would split it.", "The remaining notes are on the crystal's structure and ground state.", "Nearly all the compounds of Am from which the hull is built are copies of like elements' compounds, so a missing competing phase is likelier than usual.", "A partly filled 5f shell has several states in r²SCAN, and a calculation can end in one that is up to 0.1 eV per atom above the lowest, with another gap and another ranking of the magnetic orders. In our tests against measurement, r²SCAN bound trivalent americium too weakly, by about 0.8 eV for each Am atom, and tetravalent by 0.4. So it can make americium divalent where it really isn't.", "The ground state's moments on americium are the spins alone, without the orbital moments that spin–orbit coupling brings. In trivalent americium, the usual kind, the orbital moment cancels the spin, so americium may really have no moment.", "r²SCAN puts the filled 5f levels of americium too high and the empty ones too low, which can close a gap, and then makes its magnetic order unreliable.", "r²SCAN+rVV10 can give a metal moments that are too large, or that the real one lacks, and can choose the wrong order."], "caution": "Some of these results are doubtful; see the notes after them.", "values": {"sites": {"K": {"Vzz_1e21_V_per_m2": -1.5, "asymmetry": 0.0, "Vzz_axis": "along c", "isotope": "39K", "quadrupole_coupling_size_MHz": 2.18, "highest_NQR_line_MHz": 1.09}, "Am": {"Vzz_1e21_V_per_m2": null}, "S": {"Vzz_1e21_V_per_m2": 1.11, "asymmetry": 0.0, "isotope": "33S", "quadrupole_coupling_size_MHz": 1.86, "highest_NQR_line_MHz": 0.928}}}, "structure": {"cell": {"a": 4.146, "c": 21.493}, "sites": [["K", "3a", 0, 0, 0], ["Am", "3b", 0, 0, 0.5], ["S", "6c", 0, 0, 0.2347]], "relaxed_in": "r²SCAN+rVV10", "starting_structure": "a guess, made by putting other elements into another crystal's structure, with its cell estimated from like compounds, by learned potentials and a fit to DFT's volumes"}, "ground_state": {"method": "r²SCAN+rVV10", "program": "dft", "energy_above_hull_meV_per_atom": 0, "magnetic_order": "ferromagnetic", "kind_of_order_is_decided_in_this_method": false}, "notes_on_the_results": {"notes": ["In 10²¹ V/m², Vzz comes out as +14.4 (asymmetry 0.00) at Am. That isn't given as a value, since the f shell may be partly filled, and this calculation can't be relied on for which of its orbitals are filled.", "At S, a coarser mesh of k-points may change the gradient by up to a quarter, or by 0.04 × 10²¹ V/m² where it is small.", "The remaining notes are on the crystal's structure and ground state.", "The magnetic order is undecided, since the lowest states are too close to rank with confidence."]}, "run_times": {"this_property": ["r²SCAN+rVV10 single point with electric field gradients, 2 runs (4 atoms, spin-polarised): 49 s (4,000 k-points) and 65 s (10,800 k-points) on 16 vCPUs (AMD EPYC)."]}}